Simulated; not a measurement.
{"material": "amorphous Si₀.₈In₀.₂O₁.₁₆N₀.₅ on GaN", "family": "amorphous insulators on GaN and silicon carbide", "design": {"channel": "GaN", "host": "Si", "guest": "In", "share": 0.2, "nitrogen": 0.3}, "what": "one periodic stack of amorphous Si₀.₈In₀.₂O₁.₁₆N₀.₅ and GaN(0001), with two interfaces", "formula": "Ga120In10H18N148O62Si40", "method": "Quenched from the melt with the learned potential PET-MAD, and partly relaxed in r²SCAN with the channel's inner planes held. The barriers use this stack's line-up, HSE06 edges for the channel, and dielectric-dependent PBE0 edges for the vibrating glass. The channel is two mirrored halves, whose backs are capped with hydrogen and face each other across a gap.", "check_against_measurements": {"summary": "Barriers for holes were compared with 18 photoemission values from three groups, mostly of simple oxides on GaN. A change of insulator within one group's values was 0.63 eV off, against 1.03 eV for predicting no change, but among the metal oxides alone it was hardly better than predicting no change. Barriers for electrons failed the same check (1.6 eV off, no better than no change), and oxynitrides, the interface's own dipole and the other properties are unchecked.", "properties": {"barrier for holes": {"bar": "missed, with an error in a change of 0.63 eV, where 0.5 was allowed and predicting no change gives 1.03", "least_change_taken_as_resolved": "0.65 eV"}}, "failed": {"barrier for electrons": "an error in a change of 1.63 eV, against a bar of 0.50 and 1.60 for predicting no change"}}, "known_limit": "Against 12 measured cases on GaN and SiC, ten of this method's conduction edges were within about 0.8 eV, as often high as low. MgO's was about 3 eV too low, and that of an oxide of Al and Ti 1.5 eV too high. So a change in the barrier for electrons between insulators was no better than predicting none.", "caveats": ["By our own rule, a cell is partly crystallised if its cations' strongest Bragg peak is over half a perfect crystal's. Glassy ones have 0.15 to 0.4 of it, and some lie between.", "The hybrid's gaps of these glasses can miss those of real films by about 2 eV either way. Silica's is 9.9 eV against a measured 8.9 (Afanas'ev and Stesmans, 2000), and MgO's barriers on GaN are 2.3 eV for holes and 0.1 for electrons, against a measured 1.2 and 2.8 (Supardan and colleagues, 2019)."], "against_photoemission": "This very pair wasn't compared. In the check's SiO₂ on GaN, the barrier for holes is within 0.1 eV of the median of 2 series of measurements (whose values span 1.2 eV). Nitrogen moves the valence edge, and this design may miss by another amount.", "quench_ps": 13.8, "partly_crystallised": false, "strongest_bragg_peak_of_the_cations": 0.207, "barriers_ev": {"electrons": 1.922, "holes": 0.188}, "r2scan_gap_at_one_k_point_ev": 1.421, "largest_force_left_ev_angstrom": 0.049, "structure_from_learned_potential": {"lattice_angstrom": [[9.567, 5.524, 0.0], [-9.567, 5.524, 0.0], [0.0, 0.0, 48.243]], "sites_fractional": [["Ga", 0.0024, 0.5061, 0.5803], ["Ga", 0.1549, 0.8312, 0.5812], ["Ga", 0.0085, 0.008, 0.5866], ["Ga", 0.1709, 0.3427, 0.5757], ["Ga", 0.3371, 0.6857, 0.5826], ["Ga", 0.3373, 0.1694, 0.5821], ["Ga", 0.5083, 0.5044, 0.5828], ["Ga", 0.671, 0.8387, 0.5805], ["Ga", 0.5023, 0.0122, 0.5786], ["Ga", 0.6739, 0.3369, 0.5849], ["Ga", 0.8354, 0.6757, 0.5811], ["Ga", 0.834, 0.1701, 0.5796], ["N", 0.1681, 0.6705, 0.5675], ["N", 0.3252, 0.9984, 0.5681], ["N", 0.1712, 0.1741, 0.57], ["N", 0.3398, 0.5124, 0.5712], ["N", 0.5075, 0.8447, 0.5675], ["N", 0.5037, 0.3346, 0.5695], ["N", 0.6652, 0.6718, 0.5675], ["N", 0.8419, 0.0047, 0.57], ["N", 0.6749, 0.1768, 0.5663], ["N", 0.8368, 0.5077, 0.5677], ["N", 0.9985, 0.8442, 0.5675], ["N", 0.0023, 0.3362, 0.5673], ["Ga", 0.1668, 0.6673, 0.5275], ["Ga", 0.3313, 0.9991, 0.5276], ["Ga", 0.1664, 0.1648, 0.5279], ["Ga", 0.3366, 0.5037, 0.5279], ["Ga", 0.5014, 0.8349, 0.5273], ["Ga", 0.5015, 0.3332, 0.5286], ["Ga", 0.667, 0.6673, 0.5275], ["Ga", 0.8354, 0.0, 0.5284], ["Ga", 0.6679, 0.1691, 0.5269], ["Ga", 0.8329, 0.5006, 0.5279], ["Ga", 0.9995, 0.8345, 0.5278], ["Ga", 0.9988, 0.3337, 0.5266], ["N", 0.0, 0.5, 0.5145], ["N", 0.1667, 0.8333, 0.5145], ["N", 0.0, 0.0, 0.5145], ["N", 0.1667, 0.3333, 0.5145], ["N", 0.3333, 0.6667, 0.5145], ["N", 0.3333, 0.1667, 0.5145], ["N", 0.5, 0.5, 0.5145], ["N", 0.6667, 0.8333, 0.5145], ["N", 0.5, 0.0, 0.5145], ["N", 0.6667, 0.3333, 0.5145], ["N", 0.8333, 0.6667, 0.5145], ["N", 0.8333, 0.1667, 0.5145], ["Ga", 0.0, 0.5, 0.4739], ["Ga", 0.1667, 0.8333, 0.4739], ["Ga", 0.0, 0.0, 0.4739], ["Ga", 0.1667, 0.3333, 0.4739], ["Ga", 0.3333, 0.6667, 0.4739], ["Ga", 0.3333, 0.1667, 0.4739], ["Ga", 0.5, 0.5, 0.4739], ["Ga", 0.6667, 0.8333, 0.4739], ["Ga", 0.5, 0.0, 0.4739], ["Ga", 0.6667, 0.3333, 0.4739], ["Ga", 0.8333, 0.6667, 0.4739], ["Ga", 0.8333, 0.1667, 0.4739], ["N", 0.1667, 0.6667, 0.4607], ["N", 0.3333, 1.0, 0.4607], ["N", 0.1667, 0.1667, 0.4607], ["N", 0.3333, 0.5, 0.4607], ["N", 0.5, 0.8333, 0.4607], ["N", 0.5, 0.3333, 0.4607], ["N", 0.6667, 0.6667, 0.4607], ["N", 0.8333, 1.0, 0.4607], ["N", 0.6667, 0.1667, 0.4607], ["N", 0.8333, 0.5, 0.4607], ["N", 0.0, 0.8333, 0.4607], ["N", 1.0, 0.3333, 0.4607], ["Ga", 0.1667, 0.6667, 0.4201], ["Ga", 0.3333, 1.0, 0.4201], ["Ga", 0.1667, 0.1667, 0.4201], ["Ga", 0.3333, 0.5, 0.4201], ["Ga", 0.5, 0.8333, 0.4201], ["Ga", 0.5, 0.3333, 0.4201], ["Ga", 0.6667, 0.6667, 0.4201], ["Ga", 0.8333, 1.0, 0.4201], ["Ga", 0.6667, 0.1667, 0.4201], ["Ga", 0.8333, 0.5, 0.4201], ["Ga", 0.0, 0.8333, 0.4201], ["Ga", 1.0, 0.3333, 0.4201], ["N", 0.0, 0.5, 0.4068], ["N", 0.1667, 0.8333, 0.4068], ["N", 0.0, 0.0, 0.4068], ["N", 0.1667, 0.3333, 0.4068], ["N", 0.3333, 0.6667, 0.4068], ["N", 0.3333, 0.1667, 0.4068], ["N", 0.5, 0.5, 0.4068], ["N", 0.6667, 0.8333, 0.4068], ["N", 0.5, 0.0, 0.4068], ["N", 0.6667, 0.3333, 0.4068], ["N", 0.8333, 0.6667, 0.4068], ["N", 0.8333, 0.1667, 0.4068], ["Ga", 0.0, 0.5, 0.3662], ["Ga", 0.1667, 0.8333, 0.3662], ["Ga", 0.0, 0.0, 0.3662], ["Ga", 0.1667, 0.3333, 0.3662], ["Ga", 0.3333, 0.6667, 0.3662], ["Ga", 0.3333, 0.1667, 0.3662], ["Ga", 0.5, 0.5, 0.3662], ["Ga", 0.6667, 0.8333, 0.3662], ["Ga", 0.5, 0.0, 0.3662], ["Ga", 0.6667, 0.3333, 0.3662], ["Ga", 0.8333, 0.6667, 0.3662], ["Ga", 0.8333, 0.1667, 0.3662], ["N", 0.1667, 0.6667, 0.353], ["N", 0.3333, 1.0, 0.353], ["N", 0.1667, 0.1667, 0.353], ["N", 0.3333, 0.5, 0.353], ["N", 0.5, 0.8333, 0.353], ["N", 0.5, 0.3333, 0.353], ["N", 0.6667, 0.6667, 0.353], ["N", 0.8333, 1.0, 0.353], ["N", 0.6667, 0.1667, 0.353], ["N", 0.8333, 0.5, 0.353], ["N", 0.0, 0.8333, 0.353], ["N", 1.0, 0.3333, 0.353], ["H", 0.3333, 1.0, 0.3318], ["H", 0.1667, 0.1667, 0.3318], ["H", 0.3333, 0.5, 0.3318], ["H", 0.5, 0.8333, 0.3318], ["H", 0.6667, 0.6667, 0.3318], ["H", 0.6667, 0.1667, 0.3318], ["H", 0.8333, 0.5, 0.3318], ["H", 0.0, 0.8333, 0.3318], ["H", 1.0, 0.3333, 0.3318], ["Ga", 0.9784, 0.4871, 0.9964], ["Ga", 0.1552, 0.8324, 0.9994], ["Ga", 0.9959, 0.0065, 0.9997], ["Ga", 0.1699, 0.3339, 0.0073], ["Ga", 0.3221, 0.6563, 0.9994], ["Ga", 0.3328, 0.1629, 0.0002], ["Ga", 0.5083, 0.4925, 0.001], ["Ga", 0.6607, 0.8327, 0.0011], ["Ga", 0.492, 0.9928, 0.0009], ["Ga", 0.6766, 0.3284, 0.0002], ["Ga", 0.8355, 0.6621, 0.0008], ["Ga", 0.8327, 0.1816, 0.9992], ["N", 0.1529, 0.661, 0.0101], ["N", 0.3239, 0.9919, 0.0132], ["N", 0.1674, 0.1662, 0.0145], ["N", 0.3413, 0.4987, 0.0134], ["N", 0.488, 0.8236, 0.0133], ["N", 0.5025, 0.3226, 0.0136], ["N", 0.6697, 0.668, 0.0126], ["N", 0.8288, 0.0069, 0.0115], ["N", 0.6581, 0.1563, 0.0144], ["N", 0.8274, 0.496, 0.0156], ["N", 0.9947, 0.8381, 0.0131], ["N", 0.0059, 0.3374, 0.0143], ["Ga", 0.1636, 0.6655, 0.0525], ["Ga", 0.332, 0.9987, 0.0538], ["Ga", 0.1669, 0.1652, 0.0549], ["Ga", 0.3362, 0.5016, 0.0546], ["Ga", 0.4982, 0.8323, 0.0538], ["Ga", 0.5008, 0.3312, 0.0539], ["Ga", 0.6679, 0.667, 0.0537], ["Ga", 0.8331, 0.0018, 0.0531], ["Ga", 0.6654, 0.1656, 0.0542], ["Ga", 0.8327, 0.4992, 0.0547], ["Ga", 0.9995, 0.8339, 0.0538], ["Ga", 0.9991, 0.3341, 0.0546], ["N", 0.0, 0.5, 0.0671], ["N", 0.1667, 0.8333, 0.0671], ["N", 0.0, 0.0, 0.0671], ["N", 0.1667, 0.3333, 0.0671], ["N", 0.3333, 0.6667, 0.0671], ["N", 0.3333, 0.1667, 0.0671], ["N", 0.5, 0.5, 0.0671], ["N", 0.6667, 0.8333, 0.0671], ["N", 0.5, 0.0, 0.0671], ["N", 0.6667, 0.3333, 0.0671], ["N", 0.8333, 0.6667, 0.0671], ["N", 0.8333, 0.1667, 0.0671], ["Ga", 0.0, 0.5, 0.1077], ["Ga", 0.1667, 0.8333, 0.1077], ["Ga", 0.0, 0.0, 0.1077], ["Ga", 0.1667, 0.3333, 0.1077], ["Ga", 0.3333, 0.6667, 0.1077], ["Ga", 0.3333, 0.1667, 0.1077], ["Ga", 0.5, 0.5, 0.1077], ["Ga", 0.6667, 0.8333, 0.1077], ["Ga", 0.5, 0.0, 0.1077], ["Ga", 0.6667, 0.3333, 0.1077], ["Ga", 0.8333, 0.6667, 0.1077], ["Ga", 0.8333, 0.1667, 0.1077], ["N", 0.1667, 0.6667, 0.1209], ["N", 0.3333, 1.0, 0.1209], ["N", 0.1667, 0.1667, 0.1209], ["N", 0.3333, 0.5, 0.1209], ["N", 0.5, 0.8333, 0.1209], ["N", 0.5, 0.3333, 0.1209], ["N", 0.6667, 0.6667, 0.1209], ["N", 0.8333, 1.0, 0.1209], ["N", 0.6667, 0.1667, 0.1209], ["N", 0.8333, 0.5, 0.1209], ["N", 0.0, 0.8333, 0.1209], ["N", 1.0, 0.3333, 0.1209], ["Ga", 0.1667, 0.6667, 0.1615], ["Ga", 0.3333, 1.0, 0.1615], ["Ga", 0.1667, 0.1667, 0.1615], ["Ga", 0.3333, 0.5, 0.1615], ["Ga", 0.5, 0.8333, 0.1615], ["Ga", 0.5, 0.3333, 0.1615], ["Ga", 0.6667, 0.6667, 0.1615], ["Ga", 0.8333, 1.0, 0.1615], ["Ga", 0.6667, 0.1667, 0.1615], ["Ga", 0.8333, 0.5, 0.1615], ["Ga", 0.0, 0.8333, 0.1615], ["Ga", 1.0, 0.3333, 0.1615], ["N", 0.0, 0.5, 0.1748], ["N", 0.1667, 0.8333, 0.1748], ["N", 0.0, 0.0, 0.1748], ["N", 0.1667, 0.3333, 0.1748], ["N", 0.3333, 0.6667, 0.1748], ["N", 0.3333, 0.1667, 0.1748], ["N", 0.5, 0.5, 0.1748], ["N", 0.6667, 0.8333, 0.1748], ["N", 0.5, 0.0, 0.1748], ["N", 0.6667, 0.3333, 0.1748], ["N", 0.8333, 0.6667, 0.1748], ["N", 0.8333, 0.1667, 0.1748], ["Ga", 0.0, 0.5, 0.2153], ["Ga", 0.1667, 0.8333, 0.2153], ["Ga", 0.0, 0.0, 0.2153], ["Ga", 0.1667, 0.3333, 0.2153], ["Ga", 0.3333, 0.6667, 0.2153], ["Ga", 0.3333, 0.1667, 0.2153], ["Ga", 0.5, 0.5, 0.2153], ["Ga", 0.6667, 0.8333, 0.2153], ["Ga", 0.5, 0.0, 0.2153], ["Ga", 0.6667, 0.3333, 0.2153], ["Ga", 0.8333, 0.6667, 0.2153], ["Ga", 0.8333, 0.1667, 0.2153], ["N", 0.1667, 0.6667, 0.2286], ["N", 0.3333, 1.0, 0.2286], ["N", 0.1667, 0.1667, 0.2286], ["N", 0.3333, 0.5, 0.2286], ["N", 0.5, 0.8333, 0.2286], ["N", 0.5, 0.3333, 0.2286], ["N", 0.6667, 0.6667, 0.2286], ["N", 0.8333, 1.0, 0.2286], ["N", 0.6667, 0.1667, 0.2286], ["N", 0.8333, 0.5, 0.2286], ["N", 0.0, 0.8333, 0.2286], ["N", 1.0, 0.3333, 0.2286], ["H", 0.3333, 1.0, 0.2498], ["H", 0.1667, 0.1667, 0.2498], ["H", 0.3333, 0.5, 0.2498], ["H", 0.5, 0.8333, 0.2498], ["H", 0.6667, 0.6667, 0.2498], ["H", 0.6667, 0.1667, 0.2498], ["H", 0.8333, 0.5, 0.2498], ["H", 0.0, 0.8333, 0.2498], ["H", 1.0, 0.3333, 0.2498], ["O", 0.8473, 0.1569, 0.9306], ["Si", 0.6616, 0.3211, 0.744], ["O", 0.7613, 0.4913, 0.7383], ["Si", 0.2577, 0.3814, 0.6822], ["N", 0.1028, 0.7905, 0.6192], ["Si", 0.1535, 0.0363, 0.9489], ["O", 0.3344, 0.957, 0.6476], ["Si", 0.0068, 0.4017, 0.6943], ["N", 0.8385, 0.3254, 0.9723], ["O", 0.4927, 0.0172, 0.8477], ["O", 0.8989, 0.7397, 0.7208], ["In", 0.7596, 0.1813, 0.8439], ["Si", 0.6529, 0.738, 0.7848], ["N", 0.3764, 0.848, 0.7016], ["Si", 0.7341, 0.0323, 0.6379], ["Si", 0.5154, 0.0548, 0.9332], ["In", 0.3116, 0.2558, 0.8321], ["O", 0.0151, 0.4248, 0.7772], ["O", 0.0961, 0.6658, 0.9295], ["Si", 0.4878, 0.1663, 0.8545], ["O", 0.3352, 0.4364, 0.845], ["N", 0.8873, 0.4102, 0.9125], ["Si", 0.2989, 0.685, 0.6829], ["O", 0.699, 0.7431, 0.6893], ["Si", 0.5192, 0.8721, 0.72], ["Si", 0.8565, 0.3089, 0.7854], ["O", 0.6806, 0.983, 0.7095], ["Si", 0.8819, 0.4168, 0.6362], ["Si", 0.3833, 0.5944, 0.7484], ["N", 0.1856, 0.0803, 0.7408], ["O", 0.6172, 0.6428, 0.9275], ["N", 0.696, 0.9168, 0.7858], ["Si", 0.563, 0.9527, 0.7822], ["N", 0.786, 0.7121, 0.7734], ["N", 0.4814, 0.6973, 0.7206], ["Si", 0.8609, 0.0395, 0.7983], ["O", 0.9066, 0.6295, 0.9681], ["N", 0.7394, 0.4101, 0.6221], ["O", 0.1763, 0.5029, 0.912], ["O", 0.4325, 0.7106, 0.924], ["Si", 0.6041, 0.7896, 0.9329], ["N", 0.448, 0.7663, 0.8575], ["Si", 0.1244, 0.0938, 0.7084], ["N", 0.8823, 0.6984, 0.9142], ["O", 0.0075, 0.483, 0.7225], ["O", 0.1482, 0.8671, 0.8799], ["N", 0.3593, 0.7723, 0.6179], ["Si", 0.114, 0.0598, 0.7736], ["Si", 0.5155, 0.47, 0.9353], ["In", 0.6831, 0.3613, 0.6836], ["O", 0.4296, 0.4766, 0.6867], ["O", 0.5586, 0.4626, 0.9665], ["Si", 0.073, 0.544, 0.7526], ["O", 0.7693, 0.2677, 0.756], ["In", 0.7347, 0.45, 0.8949], ["O", 0.8113, 0.1645, 0.618], ["Si", 0.5887, 0.2531, 0.7983], ["O", 0.0711, 0.6034, 0.8756], ["In", 0.3662, 0.2764, 0.753], ["O", 0.5782, 0.9825, 0.6499], ["O", 0.6489, 0.2576, 0.8688], ["O", 0.8993, 0.9765, 0.8248], ["Si", 0.9765, 0.8239, 0.6344], ["O", 0.4323, 0.8424, 0.8019], ["O", 0.6852, 0.636, 0.8755], ["O", 0.208, 0.2845, 0.6529], ["O", 0.5465, 0.3887, 0.9122], ["Si", 0.5002, 0.8173, 0.6388], ["O", 0.2447, 0.6147, 0.7538], ["O", 0.5054, 0.9257, 0.7508], ["O", 0.9711, 0.0689, 0.773], ["O", 0.6932, 0.5314, 0.6658], ["O", 0.1123, 0.8687, 0.9566], ["Si", 0.8124, 0.2841, 0.9374], ["O", 0.5983, 0.9722, 0.9183], ["N", 0.8233, 0.7013, 0.6194], ["O", 0.3169, 0.1586, 0.6241], ["In", 0.3842, 0.0488, 0.6956], ["O", 0.3019, 0.1409, 0.9629], ["Si", 0.2579, 0.0209, 0.8933], ["O", 0.1644, 0.0523, 0.9155], ["Si", 0.8622, 0.6531, 0.75], ["N", 0.7457, 0.8733, 0.9103], ["Si", 0.4331, 0.1133, 0.6357], ["O", 0.9278, 0.2341, 0.7031], ["Si", 0.8414, 0.0663, 0.6972], ["Si", 0.0526, 0.5409, 0.9069], ["In", 0.4045, 0.8379, 0.8924], ["In", 0.8789, 0.787, 0.8151], ["O", 0.5104, 0.1997, 0.6623], ["Si", 0.7578, 0.7269, 0.9033], ["Si", 0.9896, 0.7172, 0.9407], ["O", 0.548, 0.5036, 0.6193], ["O", 0.6562, 0.8681, 0.6209], ["Si", 0.0971, 0.7415, 0.8574], ["N", 0.0368, 0.0028, 0.627], ["N", 0.9405, 0.9906, 0.705], ["O", 0.5223, 0.1267, 0.609], ["O", 0.6414, 0.2159, 0.9325], ["N", 0.204, 0.0661, 0.68], ["N", 0.3794, 0.9938, 0.9107], ["N", 0.8625, 0.1896, 0.8073], ["Si", 0.2366, 0.7968, 0.636], ["O", 0.957, 0.6979, 0.8401], ["O", 0.9499, 0.8023, 0.6679], ["Si", 0.8691, 0.8141, 0.6952], ["O", 0.8018, 0.0971, 0.8766], ["O", 0.3349, 0.4356, 0.7447], ["O", 0.0848, 0.922, 0.7916], ["O", 0.4749, 0.9929, 0.9635], ["N", 0.891, 0.4022, 0.6701], ["N", 0.4513, 0.7034, 0.6652], ["O", 0.0241, 0.0444, 0.9624], ["Si", 0.2993, 0.5539, 0.9346], ["Si", 0.6986, 0.541, 0.6327], ["N", 0.5501, 0.307, 0.7695], ["N", 0.4967, 0.2498, 0.8251], ["Si", 0.5289, 0.6487, 0.6898], ["O", 0.0164, 0.4698, 0.6173], ["O", 0.6308, 0.8294, 0.9642], ["N", 0.564, 0.2363, 0.7161], ["O", 0.5825, 0.0993, 0.7939], ["O", 0.4926, 0.6552, 0.7743], ["O", 0.8315, 0.0497, 0.6633], ["O", 0.6502, 0.6924, 0.8176], ["O", 0.1804, 0.2622, 0.7057], ["O", 0.7618, 0.3545, 0.8054], ["O", 0.187, 0.7001, 0.6633], ["Si", 0.1803, 0.1227, 0.6476], ["In", 0.1455, 0.7727, 0.794], ["Si", 0.7676, 0.0372, 0.9068], ["N", 0.0176, 0.6587, 0.7619], ["Si", 0.4007, 0.8505, 0.8345], ["O", 0.3582, 0.4467, 0.934], ["O", 0.2572, 0.5763, 0.9649], ["N", 0.3374, 0.1423, 0.8686], ["In", 0.5108, 0.6175, 0.8504], ["N", 0.1897, 0.4925, 0.6865], ["N", 0.2259, 0.7915, 0.8331], ["O", 0.2345, 0.1951, 0.7912]]}, "structure_after_r2scan": {"lattice_angstrom": [[9.567, 5.524, 0.0], [-9.567, 5.524, 0.0], [0.0, 0.0, 48.243]], "sites_fractional": [["Ga", 0.0018, 0.5037, 0.5806], ["Ga", 0.1551, 0.8284, 0.5816], ["Ga", 0.0092, 0.005, 0.5867], ["Ga", 0.1705, 0.3408, 0.5765], ["Ga", 0.3373, 0.6835, 0.5827], ["Ga", 0.3379, 0.1674, 0.5828], ["Ga", 0.5086, 0.5021, 0.5829], ["Ga", 0.6709, 0.8365, 0.5806], ["Ga", 0.5023, 0.0104, 0.5789], ["Ga", 0.6741, 0.3346, 0.585], ["Ga", 0.8355, 0.6736, 0.5813], ["Ga", 0.8339, 0.1672, 0.5799], ["N", 0.168, 0.6681, 0.5676], ["N", 0.3254, 0.9968, 0.5682], ["N", 0.1719, 0.1726, 0.5702], ["N", 0.3401, 0.5102, 0.571], ["N", 0.5079, 0.8434, 0.5676], ["N", 0.5038, 0.3322, 0.5695], ["N", 0.6655, 0.67, 0.5675], ["N", 0.842, 0.0022, 0.5699], ["N", 0.6753, 0.1748, 0.5664], ["N", 0.8372, 0.5062, 0.5678], ["N", 0.9991, 0.8418, 0.5676], ["N", 0.0017, 0.3338, 0.5674], ["Ga", 0.1666, 0.6671, 0.5277], ["Ga", 0.3312, 0.999, 0.5279], ["Ga", 0.1666, 0.1649, 0.5282], ["Ga", 0.3365, 0.5034, 0.5282], ["Ga", 0.5015, 0.8349, 0.5275], ["Ga", 0.5015, 0.3328, 0.5288], ["Ga", 0.667, 0.6672, 0.5277], ["Ga", 0.8353, 0.9998, 0.5286], ["Ga", 0.6681, 0.1691, 0.5271], ["Ga", 0.8331, 0.5006, 0.5281], ["Ga", 0.9995, 0.8343, 0.528], ["Ga", 0.9988, 0.3334, 0.5269], ["N", 0.0, 0.5, 0.5145], ["N", 0.1667, 0.8333, 0.5145], ["N", 0.0, 0.0, 0.5145], ["N", 0.1667, 0.3333, 0.5145], ["N", 0.3333, 0.6667, 0.5145], ["N", 0.3333, 0.1667, 0.5145], ["N", 0.5, 0.5, 0.5145], ["N", 0.6667, 0.8333, 0.5145], ["N", 0.5, 0.0, 0.5145], ["N", 0.6667, 0.3333, 0.5145], ["N", 0.8333, 0.6667, 0.5145], ["N", 0.8333, 0.1667, 0.5145], ["Ga", 0.0, 0.5, 0.4739], ["Ga", 0.1667, 0.8333, 0.4739], ["Ga", 0.0, 0.0, 0.4739], ["Ga", 0.1667, 0.3333, 0.4739], ["Ga", 0.3333, 0.6667, 0.4739], ["Ga", 0.3333, 0.1667, 0.4739], ["Ga", 0.5, 0.5, 0.4739], ["Ga", 0.6667, 0.8333, 0.4739], ["Ga", 0.5, 0.0, 0.4739], ["Ga", 0.6667, 0.3333, 0.4739], ["Ga", 0.8333, 0.6667, 0.4739], ["Ga", 0.8333, 0.1667, 0.4739], ["N", 0.1667, 0.6667, 0.4607], ["N", 0.3333, 1.0, 0.4607], ["N", 0.1667, 0.1667, 0.4607], ["N", 0.3333, 0.5, 0.4607], ["N", 0.5, 0.8333, 0.4607], ["N", 0.5, 0.3333, 0.4607], ["N", 0.6667, 0.6667, 0.4607], ["N", 0.8333, 1.0, 0.4607], ["N", 0.6667, 0.1667, 0.4607], ["N", 0.8333, 0.5, 0.4607], ["N", 0.0, 0.8333, 0.4607], ["N", 1.0, 0.3333, 0.4607], ["Ga", 0.1667, 0.6667, 0.4201], ["Ga", 0.3333, 1.0, 0.4201], ["Ga", 0.1667, 0.1667, 0.4201], ["Ga", 0.3333, 0.5, 0.4201], ["Ga", 0.5, 0.8333, 0.4201], ["Ga", 0.5, 0.3333, 0.4201], ["Ga", 0.6667, 0.6667, 0.4201], ["Ga", 0.8333, 1.0, 0.4201], ["Ga", 0.6667, 0.1667, 0.4201], ["Ga", 0.8333, 0.5, 0.4201], ["Ga", 0.0, 0.8333, 0.4201], ["Ga", 1.0, 0.3333, 0.4201], ["N", 0.0, 0.5, 0.4068], ["N", 0.1667, 0.8333, 0.4068], ["N", 0.0, 0.0, 0.4068], ["N", 0.1667, 0.3333, 0.4068], ["N", 0.3333, 0.6667, 0.4068], ["N", 0.3333, 0.1667, 0.4068], ["N", 0.5, 0.5, 0.4068], ["N", 0.6667, 0.8333, 0.4068], ["N", 0.5, 0.0, 0.4068], ["N", 0.6667, 0.3333, 0.4068], ["N", 0.8333, 0.6667, 0.4068], ["N", 0.8333, 0.1667, 0.4068], ["Ga", 0.0, 0.5, 0.3662], ["Ga", 0.1667, 0.8333, 0.3662], ["Ga", 0.0, 0.0, 0.3662], ["Ga", 0.1667, 0.3333, 0.3662], ["Ga", 0.3333, 0.6667, 0.3662], ["Ga", 0.3333, 0.1667, 0.3662], ["Ga", 0.5, 0.5, 0.3662], ["Ga", 0.6667, 0.8333, 0.3662], ["Ga", 0.5, 0.0, 0.3662], ["Ga", 0.6667, 0.3333, 0.3662], ["Ga", 0.8333, 0.6667, 0.3662], ["Ga", 0.8333, 0.1667, 0.3662], ["N", 0.1667, 0.6667, 0.353], ["N", 0.3333, 1.0, 0.353], ["N", 0.1667, 0.1667, 0.353], ["N", 0.3333, 0.5, 0.353], ["N", 0.5, 0.8333, 0.353], ["N", 0.5, 0.3333, 0.353], ["N", 0.6667, 0.6667, 0.353], ["N", 0.8333, 1.0, 0.353], ["N", 0.6667, 0.1667, 0.353], ["N", 0.8333, 0.5, 0.353], ["N", 0.0, 0.8333, 0.353], ["N", 1.0, 0.3333, 0.353], ["H", 0.3333, 1.0, 0.3318], ["H", 0.1667, 0.1667, 0.3318], ["H", 0.3333, 0.5, 0.3318], ["H", 0.5, 0.8333, 0.3318], ["H", 0.6667, 0.6667, 0.3318], ["H", 0.6667, 0.1667, 0.3318], ["H", 0.8333, 0.5, 0.3318], ["H", 0.0, 0.8333, 0.3318], ["H", 1.0, 0.3333, 0.3318], ["Ga", 0.9769, 0.4888, 0.9949], ["Ga", 0.1573, 0.8314, 0.9988], ["Ga", 0.9962, 0.0043, 0.9995], ["Ga", 0.1701, 0.3354, 0.0063], ["Ga", 0.3226, 0.655, 0.9994], ["Ga", 0.3322, 0.1623, 0.0002], ["Ga", 0.5099, 0.4925, 0.0009], ["Ga", 0.6603, 0.8305, 0.0004], ["Ga", 0.4915, 0.9913, 0.001], ["Ga", 0.675, 0.3265, 0.9994], ["Ga", 0.8379, 0.6599, 0.0011], ["Ga", 0.8321, 0.1814, 0.9987], ["N", 0.155, 0.6608, 0.0105], ["N", 0.3246, 0.9922, 0.0134], ["N", 0.1665, 0.1665, 0.0141], ["N", 0.3429, 0.4982, 0.0135], ["N", 0.4891, 0.8227, 0.0133], ["N", 0.5019, 0.3219, 0.0136], ["N", 0.6719, 0.6675, 0.0127], ["N", 0.8285, 0.0056, 0.011], ["N", 0.6577, 0.1554, 0.0143], ["N", 0.8256, 0.4922, 0.0156], ["N", 0.9961, 0.8369, 0.0132], ["N", 0.0054, 0.3376, 0.0138], ["Ga", 0.1636, 0.6655, 0.0522], ["Ga", 0.3319, 0.9986, 0.0536], ["Ga", 0.1669, 0.1656, 0.0545], ["Ga", 0.3362, 0.5014, 0.0544], ["Ga", 0.4981, 0.8321, 0.0536], ["Ga", 0.5009, 0.3311, 0.0537], ["Ga", 0.6683, 0.6671, 0.0535], ["Ga", 0.8328, 0.0017, 0.0527], ["Ga", 0.6652, 0.1657, 0.054], ["Ga", 0.8325, 0.4986, 0.0546], ["Ga", 0.9998, 0.8339, 0.0536], ["Ga", 0.9993, 0.3345, 0.0541], ["N", 0.0, 0.5, 0.0671], ["N", 0.1667, 0.8333, 0.0671], ["N", 0.0, 0.0, 0.0671], ["N", 0.1667, 0.3333, 0.0671], ["N", 0.3333, 0.6667, 0.0671], ["N", 0.3333, 0.1667, 0.0671], ["N", 0.5, 0.5, 0.0671], ["N", 0.6667, 0.8333, 0.0671], ["N", 0.5, 0.0, 0.0671], ["N", 0.6667, 0.3333, 0.0671], ["N", 0.8333, 0.6667, 0.0671], ["N", 0.8333, 0.1667, 0.0671], ["Ga", 0.0, 0.5, 0.1077], ["Ga", 0.1667, 0.8333, 0.1077], ["Ga", 0.0, 0.0, 0.1077], ["Ga", 0.1667, 0.3333, 0.1077], ["Ga", 0.3333, 0.6667, 0.1077], ["Ga", 0.3333, 0.1667, 0.1077], ["Ga", 0.5, 0.5, 0.1077], ["Ga", 0.6667, 0.8333, 0.1077], ["Ga", 0.5, 0.0, 0.1077], ["Ga", 0.6667, 0.3333, 0.1077], ["Ga", 0.8333, 0.6667, 0.1077], ["Ga", 0.8333, 0.1667, 0.1077], ["N", 0.1667, 0.6667, 0.1209], ["N", 0.3333, 1.0, 0.1209], ["N", 0.1667, 0.1667, 0.1209], ["N", 0.3333, 0.5, 0.1209], ["N", 0.5, 0.8333, 0.1209], ["N", 0.5, 0.3333, 0.1209], ["N", 0.6667, 0.6667, 0.1209], ["N", 0.8333, 1.0, 0.1209], ["N", 0.6667, 0.1667, 0.1209], ["N", 0.8333, 0.5, 0.1209], ["N", 0.0, 0.8333, 0.1209], ["N", 1.0, 0.3333, 0.1209], ["Ga", 0.1667, 0.6667, 0.1615], ["Ga", 0.3333, 1.0, 0.1615], ["Ga", 0.1667, 0.1667, 0.1615], ["Ga", 0.3333, 0.5, 0.1615], ["Ga", 0.5, 0.8333, 0.1615], ["Ga", 0.5, 0.3333, 0.1615], ["Ga", 0.6667, 0.6667, 0.1615], ["Ga", 0.8333, 1.0, 0.1615], ["Ga", 0.6667, 0.1667, 0.1615], ["Ga", 0.8333, 0.5, 0.1615], ["Ga", 0.0, 0.8333, 0.1615], ["Ga", 1.0, 0.3333, 0.1615], ["N", 0.0, 0.5, 0.1748], ["N", 0.1667, 0.8333, 0.1748], ["N", 0.0, 0.0, 0.1748], ["N", 0.1667, 0.3333, 0.1748], ["N", 0.3333, 0.6667, 0.1748], ["N", 0.3333, 0.1667, 0.1748], ["N", 0.5, 0.5, 0.1748], ["N", 0.6667, 0.8333, 0.1748], ["N", 0.5, 0.0, 0.1748], ["N", 0.6667, 0.3333, 0.1748], ["N", 0.8333, 0.6667, 0.1748], ["N", 0.8333, 0.1667, 0.1748], ["Ga", 0.0, 0.5, 0.2153], ["Ga", 0.1667, 0.8333, 0.2153], ["Ga", 0.0, 0.0, 0.2153], ["Ga", 0.1667, 0.3333, 0.2153], ["Ga", 0.3333, 0.6667, 0.2153], ["Ga", 0.3333, 0.1667, 0.2153], ["Ga", 0.5, 0.5, 0.2153], ["Ga", 0.6667, 0.8333, 0.2153], ["Ga", 0.5, 0.0, 0.2153], ["Ga", 0.6667, 0.3333, 0.2153], ["Ga", 0.8333, 0.6667, 0.2153], ["Ga", 0.8333, 0.1667, 0.2153], ["N", 0.1667, 0.6667, 0.2286], ["N", 0.3333, 1.0, 0.2286], ["N", 0.1667, 0.1667, 0.2286], ["N", 0.3333, 0.5, 0.2286], ["N", 0.5, 0.8333, 0.2286], ["N", 0.5, 0.3333, 0.2286], ["N", 0.6667, 0.6667, 0.2286], ["N", 0.8333, 1.0, 0.2286], ["N", 0.6667, 0.1667, 0.2286], ["N", 0.8333, 0.5, 0.2286], ["N", 0.0, 0.8333, 0.2286], ["N", 1.0, 0.3333, 0.2286], ["H", 0.3333, 1.0, 0.2498], ["H", 0.1667, 0.1667, 0.2498], ["H", 0.3333, 0.5, 0.2498], ["H", 0.5, 0.8333, 0.2498], ["H", 0.6667, 0.6667, 0.2498], ["H", 0.6667, 0.1667, 0.2498], ["H", 0.8333, 0.5, 0.2498], ["H", 0.0, 0.8333, 0.2498], ["H", 1.0, 0.3333, 0.2498], ["O", 0.8453, 0.1497, 0.9299], ["Si", 0.663, 0.3149, 0.7444], ["O", 0.7639, 0.4839, 0.7375], ["Si", 0.2577, 0.3751, 0.6824], ["N", 0.1018, 0.784, 0.6194], ["Si", 0.1573, 0.0302, 0.9488], ["O", 0.3341, 0.9516, 0.6476], ["Si", 0.0069, 0.395, 0.6943], ["N", 0.8342, 0.3199, 0.9714], ["O", 0.4928, 0.0032, 0.8474], ["O", 0.9028, 0.733, 0.7207], ["In", 0.7533, 0.1636, 0.8423], ["Si", 0.6551, 0.7269, 0.7852], ["N", 0.3776, 0.8423, 0.7017], ["Si", 0.7333, 0.025, 0.6381], ["Si", 0.5107, 0.0377, 0.9331], ["In", 0.3093, 0.2416, 0.8317], ["O", 0.0159, 0.4145, 0.7772], ["O", 0.1005, 0.6588, 0.9294], ["Si", 0.4847, 0.1506, 0.8541], ["O", 0.3437, 0.4227, 0.8472], ["N", 0.8796, 0.4055, 0.9121], ["Si", 0.2991, 0.6785, 0.6833], ["O", 0.6998, 0.7361, 0.6899], ["Si", 0.5194, 0.8649, 0.7203], ["Si", 0.8579, 0.2974, 0.7854], ["O", 0.681, 0.9763, 0.7096], ["Si", 0.8816, 0.4138, 0.6367], ["Si", 0.3851, 0.5857, 0.7488], ["N", 0.1905, 0.0723, 0.7402], ["O", 0.6106, 0.6343, 0.9266], ["N", 0.6974, 0.9053, 0.7859], ["Si", 0.5651, 0.9422, 0.7824], ["N", 0.7887, 0.7018, 0.7735], ["N", 0.4808, 0.6899, 0.7208], ["Si", 0.8644, 0.0274, 0.7978], ["O", 0.9275, 0.6262, 0.9704], ["N", 0.7397, 0.4065, 0.6222], ["O", 0.165, 0.4822, 0.9136], ["O", 0.4227, 0.6961, 0.9238], ["Si", 0.5977, 0.7856, 0.9318], ["N", 0.4473, 0.7518, 0.8575], ["Si", 0.1254, 0.0865, 0.7083], ["N", 0.8884, 0.704, 0.9182], ["O", 0.0085, 0.4732, 0.7228], ["O", 0.1476, 0.8539, 0.88], ["N", 0.3592, 0.7676, 0.6181], ["Si", 0.1185, 0.0507, 0.7731], ["Si", 0.5153, 0.4638, 0.9357], ["In", 0.6815, 0.3572, 0.6844], ["O", 0.4298, 0.4697, 0.6868], ["O", 0.5655, 0.4636, 0.9668], ["Si", 0.0742, 0.5338, 0.7528], ["O", 0.7699, 0.2602, 0.7561], ["In", 0.7234, 0.435, 0.8919], ["O", 0.81, 0.1565, 0.618], ["Si", 0.5906, 0.2436, 0.7985], ["O", 0.0785, 0.5956, 0.8761], ["In", 0.3717, 0.2691, 0.7522], ["O", 0.578, 0.9768, 0.6501], ["O", 0.646, 0.2439, 0.8681], ["O", 0.9048, 0.9655, 0.8243], ["Si", 0.9767, 0.8195, 0.6347], ["O", 0.4318, 0.8315, 0.8016], ["O", 0.6949, 0.6198, 0.8772], ["O", 0.2083, 0.2795, 0.6528], ["O", 0.5455, 0.3778, 0.9136], ["Si", 0.4993, 0.8114, 0.6392], ["O", 0.2464, 0.6059, 0.7545], ["O", 0.5068, 0.9181, 0.7511], ["O", 0.9729, 0.0541, 0.7723], ["O", 0.6934, 0.5267, 0.6659], ["O", 0.1245, 0.8659, 0.9578], ["Si", 0.8071, 0.2754, 0.9365], ["O", 0.5949, 0.9517, 0.9199], ["N", 0.8231, 0.6978, 0.6196], ["O", 0.3188, 0.1549, 0.6244], ["In", 0.3841, 0.0424, 0.6965], ["O", 0.3038, 0.1406, 0.9629], ["Si", 0.2572, 0.0078, 0.8931], ["O", 0.1656, 0.0404, 0.9156], ["Si", 0.8657, 0.6449, 0.7498], ["N", 0.7443, 0.8632, 0.9101], ["Si", 0.434, 0.1082, 0.6363], ["O", 0.9265, 0.2264, 0.7021], ["Si", 0.8415, 0.0582, 0.6972], ["Si", 0.0486, 0.53, 0.9072], ["In", 0.3894, 0.8157, 0.8917], ["In", 0.886, 0.7765, 0.8143], ["O", 0.5128, 0.1936, 0.6627], ["Si", 0.7604, 0.7176, 0.9052], ["Si", 0.9994, 0.7139, 0.9418], ["O", 0.5484, 0.4996, 0.6192], ["O", 0.6547, 0.8616, 0.6208], ["Si", 0.0972, 0.7295, 0.8572], ["N", 0.0396, 0.9983, 0.6267], ["N", 0.9413, 0.9838, 0.7051], ["O", 0.5224, 0.1223, 0.6093], ["O", 0.6362, 0.1983, 0.9316], ["N", 0.2061, 0.0605, 0.6798], ["N", 0.3774, 0.9773, 0.9104], ["N", 0.8653, 0.1771, 0.8067], ["Si", 0.2362, 0.7914, 0.6364], ["O", 0.9534, 0.6832, 0.8413], ["O", 0.95, 0.7969, 0.668], ["Si", 0.8698, 0.8074, 0.6956], ["O", 0.7921, 0.0844, 0.8763], ["O", 0.3378, 0.4276, 0.7444], ["O", 0.0937, 0.9138, 0.7911], ["O", 0.4691, 0.9811, 0.9638], ["N", 0.8901, 0.3989, 0.6705], ["N", 0.4522, 0.6976, 0.6655], ["O", 0.0249, 0.0339, 0.9621], ["Si", 0.293, 0.5406, 0.9353], ["Si", 0.6984, 0.5369, 0.6329], ["N", 0.5546, 0.3028, 0.7702], ["N", 0.4942, 0.2352, 0.825], ["Si", 0.5291, 0.6418, 0.6902], ["O", 0.0144, 0.4635, 0.6174], ["O", 0.6189, 0.8107, 0.9639], ["N", 0.5598, 0.232, 0.7168], ["O", 0.5851, 0.0891, 0.7942], ["O", 0.4942, 0.6445, 0.7748], ["O", 0.8299, 0.0383, 0.6633], ["O", 0.6555, 0.6831, 0.8181], ["O", 0.1796, 0.2545, 0.7056], ["O", 0.7636, 0.3411, 0.8062], ["O", 0.1884, 0.6955, 0.6636], ["Si", 0.1813, 0.118, 0.6479], ["In", 0.1568, 0.7661, 0.7927], ["Si", 0.7663, 0.0265, 0.9065], ["N", 0.0202, 0.6495, 0.7618], ["Si", 0.3999, 0.8365, 0.8344], ["O", 0.3561, 0.4368, 0.9358], ["O", 0.2515, 0.5645, 0.9658], ["N", 0.3354, 0.1273, 0.8683], ["In", 0.5163, 0.6066, 0.8505], ["N", 0.1896, 0.4858, 0.6863], ["N", 0.2255, 0.7789, 0.8329], ["O", 0.237, 0.1882, 0.7905]]}, "definitions": "The barrier for holes is the channel's valence edge less the insulator's, and that for electrons is the insulator's conduction edge less the channel's. By our own rule, the glass's valence edge passes over one filled level for every 20 anions, which in oxides usually puts it 0.2 to 0.7 eV under the highest, and with nitrogen can put it further. Its conduction edge passes over up to as many empty levels that are spread over fewer than ten atoms.", "run_times": ["r²SCAN and HSE06 on the channel's crystal (4 atoms): 11 s on 16 vCPUs (Intel Xeon).", "melt, quench and vibrations of the glass with PET-MAD, 6 runs (122 atoms): 2,942 to 3,242 s each on 4 vCPUs (AMD EPYC).", "r²SCAN relaxation of the glass in the DFT code, 5 runs (122 atoms): 268 to 362 s each on 16 vCPUs (Intel Xeon).", "levels of the glass in the DFT code, once with HSE06 and twice with dielectric-dependent PBE0, 5 runs (122 atoms): 294 to 440 s each on 16 vCPUs (Intel Xeon).", "r²SCAN relaxation of the glass in the DFT code, with no result: 646 s on 16 vCPUs (Intel Xeon).", "melt and quench of the insulator on the channel with PET-MAD, 10 runs (308 atoms): 714 to 1,751 s each on 16 vCPUs (AMD EPYC, Intel Xeon).", "r²SCAN relaxation of the stack in the DFT code, 10 runs (398 atoms): 426 to 1,520 s each on 16 vCPUs (Intel Xeon)."]}